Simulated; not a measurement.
{"formula": "Ag2Sc2SnS6", "space_group": "C2/m", "property": "band gap under pressure", "method": {"name": "r²SCAN, from cells of slightly less and more volume with the shape and atoms relaxed, at 0 K", "program": "dft", "known_error": "In our tests of r²SCAN on nine mostly stiff crystals without moments, the gap's dE/d ln V was on average 1.0 eV from the measured one and its dE/dP 7 meV per GPa, though a soft crystal's error per GPa can be many times that."}, "notes": ["The slopes leave out spin–orbit coupling, which can change them.", "The remaining notes are on the crystal's structure and ground state.", "r²SCAN puts Cu's and Ag's filled d levels too high, so such a compound's gap is typically 0.6 to 1.1 eV too narrow, and can close."], "caution": "Some of these results are doubtful; see the notes after them.", "structure": {"cell": {"a": 6.446, "b": 11.225, "c": 6.67, "beta": 102.64}, "sites": [["Ag", "4g", 0, 0.1522, 0], ["Sc", "4h", 0, 0.3336, 0.5], ["Sn", "2c", 0, 0, 0.5], ["S", "4i", 0.2766, 0, 0.2798], ["S", "8j", 0.2142, 0.1662, 0.7221]], "relaxed_in": "r²SCAN", "starting_structure": "a calculated one from the Alexandria database"}, "values": {"gap_slope_with_pressure_meV_per_GPa": -343, "gap_slope_with_log_volume_eV": 5.42, "least_direct_gap_slope_with_log_volume_eV": null, "hydrostatic_bulk_modulus_GPa": 15.8}, "ground_state": {"method": "r²SCAN", "program": "dft", "energy_above_hull_meV_per_atom": 34, "band_gap_eV": 0.91, "band_gap_with_spin_orbit_eV": 0.91, "magnetic_order": "none"}, "notes_on_the_results": {"notes": ["With 0.5% less and more volume (steps of 0.005 in ln V), and the shape and atoms relaxed, the pressure changes by +0.078 and −0.080 GPa, which is a bulk modulus of 15.8 GPa. Each 1% of volume changes a by 0.08%, b by 0.02% and c by 0.39%, and the angles too.", "The r²SCAN gap changes by −26.9 meV when squeezed and by +27.3 meV when stretched, so dE/d ln V is 5.42 eV and dE/dP is −342.8 meV per GPa.", "The least direct gap changes by −5.7 meV when squeezed and by +8.7 meV when stretched. Those make no single slope. The squeezed side alone gives a dE/d ln V of 1.14 eV and the stretched side 1.74, and neither counts as a result.", "The usual steps of 2%, with a looser tolerance on the forces, were set aside, since their modulus differed from that of a first calculation of the elastic constants. The cause may be numerical, but these results may also hold only for small changes of volume.", "Its elastic constants give a hydrostatic bulk modulus of 14.6 GPa instead, so the modulus and any slopes are rough.", "The three cells that give the values were all relaxed in the DFT code. The run times, inputs and messages also cover those of the larger steps."]}, "run_times": {"this_property": ["r²SCAN relaxation in a fixed cell, 9 runs (11 atoms, 192 k-points): from 10 s (2 steps) to 22 s (5 steps) on 16 vCPUs (AMD EPYC), summing to 2.6 min.", "r²SCAN single point with band energies, 2 runs (11 atoms): 8 s (108 k-points, bands at 62 k-points) and 8 s (96 k-points, bands at 64 k-points) on 16 vCPUs (AMD EPYC).", "r²SCAN single point with band energies (11 atoms, 36 k-points, bands at 48 k-points): 13 s on 4 vCPUs (AMD EPYC).", "r²SCAN relaxation in a fixed cell, 5 runs (11 atoms, 192 k-points): from 40 s (3 steps) to 2.5 min (4 steps) on 4 vCPUs (Intel Xeon), summing to 8.9 min.", "r²SCAN single point with band energies, 3 runs (11 atoms, 96 k-points, bands at 64 k-points): 34 to 45 s each on 4 vCPUs (Intel Xeon), summing to 1.9 min.", "Together these used 90 vCPU-minutes."]}}